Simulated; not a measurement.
{"material": "amorphous Si₂N₂O", "defect": "Nb in place of Si", "method": "These results are calculated by density functional theory, in the hybrid HSE06 unless a key names another functional. The film is modelled by 6 periodic cells, with no surface, which were chosen from 32 for a low energy, a wide gap and few dangling bonds. First the learned potential PET-MAD-S 1.6 quenched 1 from the melt at about 60 K/ps, with springs to keep hot anions from pairing; learned NEP potentials quenched 5 from the melt at about 4 K/ps and a chosen density, with springs against gas molecules, and the learned PET-MAD-S 1.6 annealed those. r²SCAN then aged each by keeping whichever of over 100 local disturbances lowered it, and r²SCAN+rVV10 relaxed it to zero stress. Plain r²SCAN then relaxed its atoms once more. Each site is a random Si atom of a cell. The film only relaxes about the defect, and isn't melted or annealed with it, so an impurity that was there during growth may be bonded otherwise. Our plane-wave PAW DFT code relaxed each charge at fixed volume and spin, first in r²SCAN (500 eV) from distorted starts and from the neighbouring charges' structures, and then in HSE06 (450 eV) from the best of those, at the k-point (¼, ¼, ¼), with Γ too for the band edges. Spin–orbit coupling and zero-point motion are left out. Charged cells have Kumagai and Oba's correction, and vertical levels that of Gake et al., both in our own code, with the film's dielectric constants from perturbation theory in r²SCAN, at Γ in one to three of its cells.", "known_error": "In our tests, mostly on vacancies, H and main-group guests in oxides and nitrides, a site's thermodynamic level in HSE06 moved by 0.05 eV in VASP at the same structures (root mean square), by 0.2 in a cell four times as large, and by 0.2 with 60% more starts, which moved a mean of six sites by 0.1. Most hardly moved, and a few by 1 eV or more. Those starts moved HSE06's vertical levels by 0.4 eV, and formation energies in both HSE06 and r²SCAN by 0.2, apart from two sites in Si₃N₄. Where we compared them, HSE06's gaps of such cells lay from about 1.5 eV under measured ones (SiO₂ and AlN) to about 1 over (Nb₂O₅), so whether a level near an edge is in a real film's gap isn't settled.", "check_against_measurements": "We found no measured level of an identified defect in an amorphous nitride. In HSE06, eleven vertical levels in amorphous oxides were 0.9 eV from measured absorption, photoemission and detrapping energies (root mean square), which misses our bar of 0.6, though an absorption also has the attraction that these leave out. The error in a change was 1.2 eV, against 2.1 for predicting none. HSE06's thermodynamic levels in two silicate glasses failed against redox potentials in melts: under 80% of pairs were in order, and changes were worse than predicting none. A melt compensates each charge and these cells don't, and the errors follow the defect's charge, by about 1 eV for each unit.", "definitions": "A level is the Fermi level at which two relaxed charges are equal in energy, whatever barrier lies between them. A vertical level keeps the atoms of its first charge, and has no attraction between electron and hole. Each method's edges are its own highest filled and lowest empty levels of the same cell with nothing added. They can be tail states, and they and the film's own traps can lie on the miscoordinated atoms that a fast quench leaves. U is the level at which a charge gains an electron less that at which it loses one. It is given only at sites where every carrier is on or beside the defect, and the spin on the Nb changes in both steps with no bond between anions made or broken, so its mean needn't be the difference of the mean levels. A carrier counts as spread if under about half of it lies in a sphere of 15 atoms' volume. So small a cell can't hold a shallow, hydrogen-like state. A state with no unpaired electron is spin-restricted. Each method has its own state of each charge, which is the lowest that it found, except that one with a spread carrier has to be 0.7 eV lower to count, and one with a carrier trapped elsewhere 0.5 eV. Charges that weren't tried can be lower, as the film itself can trap further carriers. A bond is any contact within 0.45 Å of the covalent radii's sum that no third atom bridges at over 80°. Formation energies have the Fermi level at the method's own valence edge, and exchange atoms with bcc Nb and Si. They leave out what the glass itself gained, where undoing the defect shows a gain. If the Nb held all the change, its formal valence would be the charge plus 4. An atom's spin or share is that in its Voronoi cell.", "charges_tried": ["+1", "0", "−1"], "site": "3 of 6", "place_angstrom": [2.83, 0.15, 0.1], "bonds_of_the_Si_that_was_there_in_r2scan": "O at 1.62, N at 1.68, O at 1.70, N at 1.74 Å", "the_host_cells_atoms_by_number_of_bonds_in_r2scan": {"N": {"2": 1, "3": 42, "4": 1}, "O": {"2": 22}, "Si": {"4": 44}}, "structure_before_relaxing_made_from_the_r2scan_host": {"lattice_angstrom": [[10.882, 0.043, 0.028], [0.043, 10.531, -0.112], [0.028, -0.112, 10.928]], "positions_angstrom": {"N1": [3.54, 1.75, 7.59], "N2": [4.37, 1.35, 4.31], "N3": [6.91, 5.54, 5.62], "N4": [8.77, 7.48, 9.7], "N5": [7.25, 0.51, 3.97], "N6": [9.35, 7.92, 1.51], "N7": [2.83, 6.59, 3.69], "N8": [6.58, 8.0, 3.61], "N9": [4.87, 3.47, 5.88], "N10": [1.33, 0.74, 10.61], "N11": [2.66, 8.43, 6.0], "N12": [3.5, 10.51, 1.54], "N13": [9.22, 5.3, 0.28], "N14": [0.47, 10.29, 5.78], "N15": [8.69, 10.05, 10.65], "N16": [6.85, 6.48, 1.31], "N17": [10.92, 7.11, 3.71], "N18": [3.89, 5.09, 1.37], "N19": [2.04, 6.16, 10.32], "N20": [1.95, 9.88, 8.11], "N21": [6.34, 1.31, 6.62], "N22": [5.47, 5.63, 9.98], "N23": [1.88, 7.98, 1.6], "N24": [10.77, 5.55, 8.6], "N25": [2.93, 4.0, 3.85], "N26": [4.69, 7.68, 1.34], "N27": [8.09, 1.67, 8.77], "N28": [4.8, 7.43, 5.56], "N29": [6.72, 2.89, 4.08], "N30": [7.58, 9.65, 8.17], "N31": [2.05, 2.85, 5.73], "N32": [10.25, -0.04, 8.55], "N33": [5.35, 5.42, 3.75], "N34": [8.02, 5.11, 8.52], "N35": [9.54, 5.86, 6.01], "N36": [0.86, 2.49, 1.92], "N37": [0.3, 8.65, 10.29], "N38": [3.69, 9.12, 3.49], "N39": [1.55, 3.73, 10.6], "N40": [7.3, 3.44, 10.73], "N41": [10.88, 4.27, 4.09], "N42": [4.73, 9.72, 7.41], "N43": [5.84, 3.13, 8.7], "N44": [8.96, 3.05, 2.29], "O45": [6.29, 0.71, 10.39], "O46": [0.34, 7.77, 7.07], "O47": [1.95, 0.72, 3.89], "O48": [6.03, 8.27, 9.91], "O49": [2.86, 8.91, 10.51], "O50": [10.34, 1.63, 4.09], "O51": [3.95, 7.26, 8.25], "O52": [1.28, 5.48, 6.0], "O53": [9.19, 1.22, 6.46], "O54": [0.64, 2.01, 7.7], "O55": [7.22, 1.41, 1.57], "O56": [8.78, 5.78, 3.1], "O57": [8.95, 8.87, 4.18], "O58": [8.04, 3.49, 6.53], "O59": [10.03, 2.57, 10.71], "O60": [1.28, 5.42, 1.89], "O61": [6.84, 9.31, 5.75], "O62": [6.55, 7.17, 7.9], "O63": [6.74, 9.43, 1.44], "O64": [3.84, 0.51, 9.84], "O65": [0.08, 9.72, 2.98], "O66": [2.2, 4.15, 8.12], "Si67": [9.97, 5.73, 4.25], "Si68": [1.35, 4.88, 9.32], "Si69": [1.69, 7.78, 10.83], "Si70": [1.44, 6.79, 2.74], "Si71": [4.1, 8.18, 6.9], "Si72": [7.39, 8.16, 8.93], "Si73": [6.05, 1.45, 4.75], "Si74": [6.26, 7.97, 1.94], "Si75": [8.14, 5.13, 6.73], "Si76": [8.88, 3.58, 0.58], "Si77": [2.27, 5.05, 0.65], "Si78": [10.57, 2.9, 3.01], "Si79": [5.19, 6.1, 0.76], "Si80": [2.08, 2.7, 7.38], "Si81": [3.43, 8.73, 1.81], "Si82": [6.05, 4.27, 4.82], "Si83": [6.04, 6.73, 4.68], "Si84": [7.97, 2.02, 7.12], "Si85": [0.76, 10.09, 9.39], "Si86": [3.78, 5.25, 3.12], "Si87": [1.28, 9.05, 6.69], "Si88": [0.08, 6.16, 6.92], "Si89": [3.43, 7.88, 4.6], "Si90": [3.47, 0.17, 8.29], "Si91": [5.33, 7.04, 9.05], "Si92": [7.73, 2.02, 2.98], "Si93": [10.62, 0.82, 7.11], "Si94": [6.78, 2.12, 9.77], "Si95": [1.5, 4.24, 4.89], "Si96": [6.36, 10.09, 7.05], "Si97": [6.67, 4.49, 9.46], "Si98": [7.17, 0.12, 0.64], "Si99": [3.39, 0.25, 3.37], "Si100": [0.43, 0.3, 4.22], "Si101": [3.54, 2.79, 4.89], "Si102": [10.03, 8.44, 3.06], "Si103": [8.55, 6.32, 1.54], "Si104": [0.7, 2.42, 0.31], "Si105": [5.05, 2.54, 7.3], "Si106": [9.27, 5.8, 9.52], "Si107": [8.68, 0.1, 9.11], "Si108": [9.56, 8.53, 10.86], "Si109": [7.42, 9.37, 4.25], "Nb110": [2.83, 0.15, 0.1]}}, "gap_in_hse06_ev": 4.23, "gap_in_r2scan_ev": 3.28, "levels": [{"charges": "+1/0", "above_valence_edge_in_hse06_ev": 1.48, "below_conduction_edge_in_hse06_ev": 2.75, "above_valence_edge_in_r2scan_ev": 0.96}, {"charges": "0/−1", "above_valence_edge_in_hse06_ev": 1.74, "below_conduction_edge_in_hse06_ev": 2.49, "above_valence_edge_in_r2scan_ev": 0.89}], "vertical_levels": [{"from_charge": "+1", "to_charge": "0", "above_valence_edge_in_hse06_ev": 2.46, "below_conduction_edge_in_hse06_ev": 1.77}, {"from_charge": "0", "to_charge": "+1", "above_valence_edge_in_hse06_ev": 0.5, "below_conduction_edge_in_hse06_ev": 3.73}, {"from_charge": "0", "to_charge": "−1", "above_valence_edge_in_hse06_ev": 4.02, "below_conduction_edge_in_hse06_ev": 0.21}], "u_by_charge_in_hse06_ev": {"0": 0.26}, "states_in_hse06": [{"charge": "+1", "unpaired_electrons": 0, "lowest_of_the_charges_tried_at_fermi_levels": "below 1.48 eV", "formation_energy_in_r2scan_ev": 1.64, "correction_included_in_hse06_ev": 0.46, "bonds_of_the_added_Nb": "O at 1.82, O at 1.86, N at 1.88, N at 1.93 Å", "unpaired_electrons_tried_in_either_method": [0], "starts": {"HSE06": 1, "r²SCAN": 13}, "largest_force_ev_per_angstrom": 0.019, "relaxed_positions_of_atoms_that_moved_over_0.15_angstrom": {"N10": [1.21, 0.83, 10.52], "N12": [3.68, 10.49, 1.73], "N38": [3.64, 9.05, 3.63], "O64": [3.99, 0.55, 9.67], "Si81": [3.47, 8.66, 1.97], "Si99": [3.43, 0.2, 3.56]}}, {"charge": "0", "unpaired_electrons": 1, "carriers": "on or beside the defect", "lowest_of_the_charges_tried_at_fermi_levels": "above 1.48 eV and below 1.74 eV", "formation_energy_in_r2scan_ev": 2.6, "bonds_of_the_added_Nb": "O at 1.85, N at 1.91, O at 1.99, N at 2.01 Å", "atoms_with_most_spin": [{"atom": "Nb110", "spin": 0.77}], "unpaired_electrons_tried_in_either_method": [1], "starts": {"HSE06": 1, "r²SCAN": 8}, "largest_force_ev_per_angstrom": 0.021, "relaxed_positions_of_atoms_that_moved_over_0.15_angstrom": {"N2": [4.38, 1.29, 4.46], "N10": [1.17, 0.92, 10.44], "N11": [2.61, 8.31, 6.08], "N12": [3.7, 10.48, 1.78], "N38": [3.61, 9.01, 3.63], "O49": [3.01, 8.87, 10.55], "O64": [4.01, 0.57, 9.61], "Si89": [3.37, 7.75, 4.68], "Si99": [3.43, 0.16, 3.58], "Nb110": [2.93, 0.39, 0.18]}}, {"charge": "−1", "unpaired_electrons": 0, "carriers": "on or beside the defect", "lowest_of_the_charges_tried_at_fermi_levels": "above 1.74 eV", "formation_energy_in_r2scan_ev": 3.49, "correction_included_in_hse06_ev": 0.08, "bonds_of_the_added_Nb": "O at 1.71, N at 1.96, N at 2.00, O at 2.44, Si at 2.61 Å", "unpaired_electrons_tried_in_either_method": [0, 2], "starts": {"HSE06": 1, "r²SCAN": 14}, "largest_force_ev_per_angstrom": 0.014, "relaxed_positions_of_atoms_that_moved_over_0.15_angstrom": {"N10": [1.37, 0.97, 10.42], "N12": [3.73, 10.57, 1.63], "O49": [3.05, 8.87, 10.71], "O64": [4.03, 2.3, 10.97], "Si81": [3.43, 8.82, 1.62], "Nb110": [3.26, 0.87, 0.02]}}]}